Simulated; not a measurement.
{"formula": "ZnAl2Te4", "space_group": "I-4", "property": "point defect", "of": {"defect": "N on Te's site"}, "method": {"name": "HSE06 supercell at one k-point, with the atoms held where r²SCAN+rVV10 left them after a search in PBEsol, and corrected for its size", "program": "VASP 6.6.1, with our DFT code for the band gap and the permittivities, and pydefect 0.10.1 for the correction", "known_error": "Only two deep acceptors' levels were checked, which were 0.06 and 0.13 eV deeper than measured; it binds localised holes less deeply than our study in r²SCAN, by up to 2 eV in the widest gaps."}, "notes": ["Charges from +1 to −1 were calculated, in a supercell of 56 atoms whose images lie 12.0 Å apart. There, at one mean-value k-point, away from Γ, VASP relaxed ten defect structures with PBEsol, and then, with r²SCAN+rVV10, the best at each charge that the defect held. A relaxation stops, often at its first step in the second functional, once it is predicted to gain under 4 meV more in the first or 8 meV in the second, and that gain is counted. One that runs out of steps may have up to 50 meV left. The size correction (after Kumagai and Oba) uses a static permittivity of 9.6 to 9.8 by axis.", "Only the nearest neighbours are listed, so longer bonds may be left out.", "The remaining notes are on the crystal's structure and ground state.", "The gap in r²SCAN+rVV10 is typically 20 to 30% too narrow, by our tests.", "With spin–orbit coupling a gap in r²SCAN+rVV10 is usually too narrow, so it needn't be nearer the real one than the gap without."], "caution": "Some of these results are doubtful; see the notes after them.", "values": {"host_band_gap_eV": 2.44, "stable_charges": [0, -1], "further_charges_may_be_stable": true, "transition_levels": [{"charges": "0/-1", "above_valence_band_eV": null, "below_conduction_band_eV": null}]}, "structure": {"cell": {"a": 6, "c": 11.829}, "sites": [["Zn", "2a", 0, 0, 0], ["Al", "2b", 0, 0, 0.5], ["Al", "2c", 0, 0.5, 0.25], ["Te", "8g", 0.2349, 0.2617, 0.6328]], "relaxed_in": "r²SCAN+rVV10", "starting_structure": "a calculated one from the Materials Project"}, "ground_state": {"method": "r²SCAN+rVV10", "program": "our DFT code", "energy_above_hull_meV_per_atom": 0, "magnetic_order": "none"}, "notes_on_the_results": {"notes": ["VASP then ran HSE06 on three of the defect's structures and on the perfect cell, with the atoms held. Those are the states that were stable in r²SCAN or might become so, and the hybrid hasn't tested any other charge. The valence-band top is the perfect cell's highest level, moved by r²SCAN's step from its k-point to the true top, and the gap of 2.4 eV is HSE06's by our DFT code. These values leave out spin–orbit coupling, which narrows the ground state's gap by 0.27 eV.", "As the Fermi level rises through the gap, the defect's charge goes from 0 to −1. (0/−1) isn't settled: at a charge of 0, the study in r²SCAN, with self-interaction taken out, traps its hole, and the hybrid binds it less than that study does, and by under 0.6 eV if at all, on a structure from that study. It isn't known whether the defect can turn positive.", "Counting from the valence-band top, the study from r²SCAN+rVV10's energies, in the same gap, has (0/−1) at 0.47 eV. That study's energy at a charge of 0 isn't plain r²SCAN's, whose self-interaction tends to spread a carrier. The trapped hole's energy is taken from its orbital, as calculated in the same structure without that carrier.", "At a charge of −1, it has 2 Al at 1.81 Å and 1 Zn at 1.95 Å, where Te had 2 Al at 2.63 Å and 1 Zn at 2.65 Å, and lies 0.7 Å off the site.", "With self-interaction taken out, the study in r²SCAN traps a hole 0.47 eV from the valence-band top, at a charge of 0. Methods can differ by half an eV or more on such a carrier, even on one structure.", "These further numbers aren't settled. A state at a charge of 0 isn't counted, since a carrier is bound less than in r²SCAN with its self-interaction taken out. If it is counted, then by HSE06's own states, at 0 and −1, (0/−1) lies 0.29 eV above the valence-band top.", "No starting structure put a second hole into the first one's distortion, so a state with two may lie lower than any here, which would deepen its level or add one.", "HSE06 often makes so wide a gap too narrow, by a few tenths of an eV or, in the widest, by over 2 eV, so levels may lie further from one edge or both than is given, and one just inside the true gap may be missed."]}, "run_times": {"this_property": ["Our DFT code, r²SCAN single point, 2 runs (7 atoms): 8 s (4×4×4 k-mesh) and 13 s (200 k-points) on 4 vCPUs (AMD EPYC).", "Our DFT code, r²SCAN single point with band energies, 3 runs (7 atoms): from 8 s (5×5×5 k-mesh, bands at 4 k-points) to 15 s (4×4×4 k-mesh, bands at 62 k-points) on 4 vCPUs (AMD EPYC), summing to 37 s.", "Our DFT code, HSE06 single point with band energies (7 atoms, 4×4×4 k-mesh, bands at 2 k-points): 48 s on 16 vCPUs (AMD EPYC).", "Our DFT code, r²SCAN DFPT Γ-point phonons, permittivity and Born charges with their ground state (7 atoms, 75 k-points, 7×7×7 k-mesh for the density and further k-points of its own for the field's response): 44 s on 16 vCPUs (AMD EPYC).", "pydefect, finite-size charge corrections, 17 runs: 2 to 4 s each on 4 vCPUs, summing to 48 s.", "Its runs, timed or not, include those on the perfect crystal, and the semilocal search for the defect's structures."]}}